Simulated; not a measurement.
{"formula": "MnCu2Zn", "space_group": "Fm-3m", "property": "Bader charges", "method": {"name": "r²SCAN, with Bader's analysis of the density", "program": "our DFT code", "known_error": "In our tests on over 100 crystals, our DFT code's and VASP's mean charges of an element differed by 0.01 e in the median, and by about 0.3 e at most, in perchlorates, where our DFT code's match a calculation with all the electrons."}, "notes": ["A Bader charge is not an oxidation state: in a salt it's usually smaller, and in an alloy it also counts how the atoms share the space.", "Our own script averages the atoms' charges, and gives any maximum of the density on a bond between two like atoms of a non-metal or metalloid to those atoms.", "Electrons between the atoms, as in an electride, count as an atom's unless the density has a maximum there.", "The remaining notes are on the crystal's structure and ground state.", "r²SCAN can give a metal moments that are too large, or that the real one lacks, and can choose the wrong order."], "values": {"mean_charges_e": {"Mn": 0.64, "Cu": -0.36, "Zn": 0.08}, "mean_basin_volumes_Å3": {"Mn": 11.6, "Cu": 13.4, "Zn": 12.6}}, "structure": {"cell": {"a": 5.889}, "sites": [["Mn", "4a", 0, 0, 0], ["Cu", "8c", 0.25, 0.25, 0.25], ["Zn", "4b", 0.5, 0.5, 0.5]], "relaxed_in": "r²SCAN", "starting_structure": "a calculated one from the Alexandria database"}, "ground_state": {"method": "r²SCAN", "program": "our DFT code", "energy_above_hull_meV_per_atom": 27, "magnetic_order": "ferromagnetic"}, "run_times": {"this_property": ["Our DFT code, r²SCAN single point with Bader charges (4 atoms, 16×16×16 k-mesh, spin-polarised): 33 s on 4 vCPUs (AMD EPYC)."]}}